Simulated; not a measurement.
{"step": "RuCl2(CO)3* → RuCl(CO)3* + Cl*", "covered_by": "Si*, 12 in the cell, or 11.8 a nm²", "face": "Ru(0001)", "about": "Part of a network of reactions for the thermal atomic layer deposition of Ru on itself. The slab was cut from the crystal at rev-vdW-DF2's lattice (a = 2.711, c = 4.276 Å), and is 6.4 Å thick, with its lowest 50% of atoms held. In rev-vdW-DF2's tests of this slab with Cl, CO and an adatom, a finer k-mesh than the energies' moved an energy of adsorption by up to 0.01 eV (0.5%), a wider cell (where the site was the same) by 0.01 eV (0.6%), and more held layers by 0.07 eV (3.3%), where the percentages are of those energies' mean size.", "method": "Plane-wave PAW DFT in our DFT code. rev-vdW-DF2 made the structures and vibrations, from starts that learned potentials proposed, and r²SCAN+rVV10, optB88-vdW and RPBE are single points on those structures. optB88-vdW is close kin to rev-vdW-DF2, so their agreement shows little. RPBE has no dispersion, so it binds large fragments too weakly, to the slab and to each other. A star marks what is adsorbed. Energies are electronic, with no zero-point energy unless they say so. PET-MAD ran with D3 dispersion. The slab is Ru64, with its lowest 32 atoms held, in a cell of 1.02 nm² by 27.5 Å, with a dipole correction. Its k-mesh is 2×2 shifted for structures and 3×3 shifted for energies, which are extrapolated from a Gaussian smearing of 0.2 eV. Each energy had a search for lower electronic states. rev-vdW-DF2's also tested for a magnet, and the other methods have spin only where it found one. In a bond or a structure the slab's atoms are marked (s) and the layer's (l), and z is from the slab's highest atom under the layer alone. Atoms count as bonded within 1.22 times the sum of their covalent radii plus 0.1 Å, and hollows of different stacking aren't told apart. Wavenumbers are with the slab held still, so by the reduced mass the stretch of a bond to one of its atoms is too low, by up to about half where that atom is much the lighter. The layer is held still too, so the stretch of a heavy atom's bond to one of its light atoms can be several times too low. The layer serves as the surface. Its atoms stay near their places in the lowest arrangement found in which all touch the slab, and none of the slab's moves by over about 1.8 Å. Each energy is taken against that layer alone. Whatever the equation names is added to the whole layer. Whether such a layer would form, or last at a process's temperature, isn't tested here. Each reactant and product is at its lowest found, in a cell of its own with the whole layer.", "the_layer_alone_in_rev-vdW-DF2": {"copies_by_their_bonds": {"Si to 3 Ru": 12}, "contacts_of_bonding_length_between_copies": {"Si–Si": 16}}, "search": "The learned potential PET-MAD began 18 scans and 40 guesses with the bonds half made, and refined the lowest. DFT tried 3 of its lowest paths, and a lower one may exist. Moves between sites are taken to be faster than the step.", "known_errors": ["Against 15 barriers of small molecules on Ru, Rh, Ir and NiAl, derived from measurements (three are those of functionals that match molecular beams, one of them RPBE), the mean absolute error was 0.41 eV (46% of the mean size) in rev-vdW-DF2, 0.50 (55%) in r²SCAN+rVV10, 0.35 (39%) in optB88-vdW and 0.16 (18%) in RPBE. On average rev-vdW-DF2 put the 7 from the gas 0.56 eV (77%) too low, the 5 splittings on the surface 0.29 eV (31%) too low and the 3 recombinations 0.28 eV (22%) too high. In rev-vdW-DF2, 29 differences between them of over 0.2 eV (0.87 on average) were 58% off, and 86% had the right sign. So rev-vdW-DF2 missed our pass mark (0.2 eV and 25%, with differences under 50% off and 85% right in sign). RPBE met it. Trends between faces are barely tested. No measured case had a halogen, a precursor or a large ligand, or was on Mo or a silicide.", "In all 26 whole reactions that were checked against tabulated enthalpies (of metal halides, carbonyls and RuO₄), all four methods put the way from the gaseous precursor to the film too far uphill, by a mean 1.6 to 1.9 eV a molecule (47% to 57% of the mean size). Their spread doesn't show this error, and how it's shared among the steps is unknown.", "That check is of clean faces. Among spectators only two values were checked, water's binding among O on Ru and CO's barrier to burning among O on Rh (with 0.44 of a layer, against the measured 0.5), and the mean absolute error was 0.18 eV (20% of the mean size) in rev-vdW-DF2, 0.33 (37%) in r²SCAN+rVV10, 0.18 (21%) in optB88-vdW and 0.27 (30%) in RPBE. These are too few for a pass.", "A lower arrangement may exist. A fragment that is no step's reactant has seldom had such a start.", "Of 161 random states and tops on covered faces, a search twice as long from another seed found one lower by over 0.1 eV for 29 (18%), by 1.12 eV at most, and only a higher one for 25. It found one for 1 of the 2 that had none.", "In 14 random cases with no spin in the narrower cells, VASP's r²SCAN+rVV10 gave the saddles' heights over their two ends within 0.008 eV of this program's on average (1.0% of their mean size), and 0.04 eV at worst."], "outcome": "The top is a saddle that was converged on DFT's forces, with a negative curvature along its mode. DFT relaxations from its two sides gave the structures before and after it. Those could stop at 0.05 eV/Å, so either may be a shelf and no true minimum. The Ru–Cl distance is already 3.01 Å in the minimum before this saddle, which is past what counts as a bond. ", "top_above_the_reactants_eV": {"covered": {"rev-vdW-DF2": 0.16, "r²SCAN+rVV10": 0.09, "optB88-vdW": 0.16, "RPBE": 0.02, "range": "0.14 eV, 130% of their mean size (0.07 eV without RPBE)"}, "clean": {"rev-vdW-DF2": 0.03, "r²SCAN+rVV10": 0.02, "optB88-vdW": 0.03, "RPBE": 0.01}}, "top_above_the_free_molecule_eV": {"covered": {"rev-vdW-DF2": -3.34, "r²SCAN+rVV10": -3.97, "optB88-vdW": -3.3, "RPBE": -1.9, "range": "2.07 eV, 66% of their mean size (0.67 eV without RPBE)", "signs": "agree"}, "clean": {"rev-vdW-DF2": -4.81, "r²SCAN+rVV10": -5.35, "optB88-vdW": -4.71, "RPBE": -2.68}}, "rise_of_the_top_from_the_clean_face_eV": {"rev-vdW-DF2": 1.47, "r²SCAN+rVV10": 1.38, "optB88-vdW": 1.41, "RPBE": 0.78, "range": "0.69 eV, 55% of their mean size (0.09 eV without RPBE)", "signs": "agree"}, "rates": {"about": "By transition-state theory, at kT/h over the highest in free energy of the top and the two sides, with no tunnelling, diffusion or count of equivalent paths. Where two fragments meet, a constant is per site, and is to be multiplied by both coverages. The adsorbate's atoms vibrate harmonically on a rigid slab, with imaginary modes and those under 50 cm⁻¹ raised to that, which understates the entropy of what is loosely bound. They leave out the layer's own vibrations and the entropy of its arrangements. The products apart have no energy here, so no rise to them is counted.", "°C": [200, 300, 400], "forward": {"rev-vdW-DF2_zero_point_change_to_the_top_eV": -0.01, "rev-vdW-DF2_prefactor_over_the_top_at_300_°C_per_s": "6.0e+12", "log10_rate_constant_per_s": {"rev-vdW-DF2": [11.2, 11.5, 11.7], "r²SCAN+rVV10": [11.9, 12.1, 12.2], "optB88-vdW": [11.2, 11.5, 11.7], "RPBE": [12.7, 12.7, 12.7], "range": [1.5, 1.2, 1.0], "range_without_RPBE": [0.7, 0.6, 0.5]}}, "from_the_gas": {"about": "Of an ideal gas that is trapped at every collision, and then either leaves or takes this step, on 15 sites a nm².", "collisions_per_site_and_s_at_10_Pa": [5000.0, 4600.0, 4200.0], "log10_chance_per_collision": {"rev-vdW-DF2": [0.0, 0.0, 0.0], "r²SCAN+rVV10": [0.0, 0.0, 0.0], "optB88-vdW": [0.0, 0.0, 0.0], "RPBE": [0.0, 0.0, 0.0], "range": [0.0, 0.0, 0.0], "range_without_RPBE": [0.0, 0.0, 0.0]}}}, "in_rev-vdW-DF2": {"apart": {"RuCl2(CO)3*": "Ru to 1 Si; C to 1 Si; Cl to 1 Si (×2)"}, "along_the_path": {"before": {"eV_against_the_top_on_the_structures_mesh": -0.15, "parting_Ru1–Cl8_Å": 3.01, "bonded": "Ru to 1 Si; C to 1 Si; Cl to 1 Si (×2)"}, "top": {"eV_against_the_top_on_the_structures_mesh": 0.0, "parting_Ru1–Cl8_Å": 3.55, "bonded": "Ru to 1 Si; C to 1 Si; Cl to 1 Si (×2)"}, "after": {"eV_against_the_top_on_the_structures_mesh": -1.04, "parting_Ru1–Cl8_Å": 4.33, "bonded": "Ru to 2 Si; Cl to 1 Si (×2)"}}, "at_the_top": {"bonds_to_the_slab_Å": {"Ru1–Si(l)": [2.49], "C6–Si(l)": [2.38], "Cl8–Si(l)": [2.08], "Cl9–Si(l)": [2.15]}, "own_bonds_Å": {"Ru1–C2": 1.94, "C2–O3": 1.15, "Ru1–C4": 1.85, "C4–O5": 1.16, "Ru1–C6": 1.89, "C6–O7": 1.18, "Ru1–Cl9": 2.62}, "bader_charge_e": -1.53, "bader_charges_e": {"Ru1": 0.59, "C2": 0.96, "O3": -1.09, "C4": 0.93, "O5": -1.11, "C6": 0.74, "O7": -1.12, "Cl8": -0.74, "Cl9": -0.7}, "work_function_eV": {"the_layer_alone": 5.14, "with_it": 5.06}, "wavenumbers_cm-1": "103i 38 44 50 72 83 85 88 93 119 127 141 176 278 315 322 367 409 427 473 516 524 546 571 1827 1970 2035", "structure_Å": "Ru1 0.00 0.00 3.85; C2 -0.47 -0.29 5.71; O3 -0.69 -0.40 6.84; C4 1.36 1.14 4.38; O5 2.15 1.89 4.77; C6 -1.35 1.28 3.54; O7 -1.88 2.29 3.82; Cl8 2.55 -2.44 3.48; Cl9 -0.84 -2.46 3.51; Si(l) 0.79 0.27 1.50; Si(l) -2.02 0.27 1.50; Si(l) 2.35 -2.45 1.41; Si(l) -0.87 -2.46 1.37"}}, "doubts": ["Some of these results are doubtful; see the notes after them."], "notes_on_the_results": {"doubts": ["RuCl2(CO)3* moves distant atoms of the slab or the layer by up to 0.45 Å, so its energy may include a change of the face itself.", "In rev-vdW-DF2 2 of 6 starts of RuCl2(CO)3* didn't stay as they were. The lowest of those became RuCl(CO)3* + Cl*, 0.07 eV below the given state, which may be short-lived.", "On PET-MAD 26 of 112 starts of RuCl2(CO)3* broke up, so it may split as it lands. Its state is only the lowest that stayed whole.", "In rev-vdW-DF2 1 of 5 starts of RuCl2(CO)3* on the clean face didn't stay as they were. The lowest of those became RuCl(CO)3* + Cl*, 0.22 eV below the given state, which may be short-lived.", "On PET-MAD 61 of 112 starts of RuCl2(CO)3* on the clean face broke up, so it may split as it lands. Its state is only the lowest that stayed whole."]}, "run_times": ["a search for a fragment's layers with the learned potential PET-MAD (86 atoms): 1,168 s on 16 vCPUs (AMD EPYC).", "anneals by molecular dynamics, and relaxations with a learned potential, and not DFT (76 atoms): 113 s on one shared H100.", "relaxations with a learned potential, and not DFT (76 atoms): 2 s on one shared H100.", "rev-vdW-DF2 relaxation of a slab in our DFT code, 5 runs (76 atoms): 38 to 252 s each on 16 vCPUs (AMD EPYC, Intel Xeon).", "rev-vdW-DF2 single point on a slab in our DFT code, with a search for lower electronic states, 4 runs (76 to 85 atoms): 19 to 341 s each on 16 vCPUs (AMD EPYC).", "a search for a fragment's poses with the learned potential PET-MAD (85 atoms): 1,937 s on 16 vCPUs (Intel Xeon).", "a search for a step's saddles with the learned potential PET-MAD (85 atoms): 1,593 s on 16 vCPUs (Intel Xeon).", "rev-vdW-DF2 search for a saddle and its ends in our DFT code, with the learned potential PET-MAD choosing the steps, 3 runs (85 atoms): 1,538 to 4,609 s each on 16 vCPUs (Intel Xeon).", "r²SCAN+rVV10 single point on a slab in our DFT code, with a search for lower electronic states, 2 runs (76 to 85 atoms): 148 to 184 s each on 16 vCPUs (AMD EPYC).", "optB88-vdW single point on a slab in our DFT code, with a search for lower electronic states, 2 runs (76 to 85 atoms): 53 to 55 s each on 16 vCPUs (AMD EPYC).", "RPBE single point on a slab in our DFT code, with a search for lower electronic states, 2 runs (76 to 85 atoms): 36 to 57 s each on 16 vCPUs (AMD EPYC, Intel Xeon).", "rev-vdW-DF2 force constants of an adsorbate by finite differences in our DFT code, 2 runs (85 atoms): 370 to 958 s each on 16 vCPUs (AMD EPYC)."]}